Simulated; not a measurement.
{"formula": "RbCu2MoBr8", "space_group": "P-1", "property": "refractive index and optical absorption", "method": {"name": "r²SCAN+U+rVV10 by independent particles, moved to HSE06's gap, without excitons, local fields, phonons or spin–orbit coupling", "program": "dft", "known_error": "We have no test on magnets, and in our tests on 54 other crystals with direct gaps over 1.2 eV, it missed the refractive index measured below the gap by 3% on average."}, "notes": ["In a magnet one shift for all transitions is crude, and those within an ion's own shell, which colour many such crystals, are missing.", "The onsets share the error of HSE06's gap. In our tests on 44 magnetic insulators of 3d metals, HSE06 missed the measured gap, mostly an edge of absorption, by 0.7 eV on average, and was usually too wide.", "The remaining notes are on the crystal's structure and ground state.", "r²SCAN binds monovalent Cu in halides too weakly against divalent Cu and the metal, by 0.3 to 0.5 eV for each Cu atom in our tests against measurement. So it makes the real CuCl, CuBr and CuI unstable, and halides with less Cu too stable.", "r²SCAN+U+rVV10 can choose the wrong magnetic order, or give one to a crystal that really has none."], "caution": "The crystal's structure or ground state is in some doubt; see the notes after the results.", "values": {"refractive_index_at_long_wavelengths": 2.15, "electronic_permittivity": 4.62, "refractive_index_at_589_nm": 2.06, "refractive_index_at_589_nm_by_polarisation": {"at 18° from b": 1.77, "at 18° from a": 1.95, "at 40° from c": 2.43}, "birefringence_at_long_wavelengths": 0.405, "birefringence_at_589_nm": 0.666, "abbe_number": null, "onset_of_direct_absorption_at_1_per_μm_eV": 1.36, "onset_above_band_gap_eV": 0.06, "onset_of_direct_absorption_at_10_per_μm_eV": 1.66, "direct_absorption_at_589_nm_per_μm": 5.4, "efficiency_of_an_ideal_solar_cell_0.5_μm_thick_by_direct_absorption_percent": 30.8}, "structure": {"cell": {"a": 6.313, "b": 6.797, "c": 8.932, "alpha": 107.2, "beta": 100.41, "gamma": 86.08}, "sites": [["Rb", "1a", 0, 0, 0], ["Cu", "2i", 0.5636, 0.5044, 0.2063], ["Mo", "1g", 0, 0.5, 0.5], ["Br", "2i", 0.1383, 0.5101, 0.2408], ["Br", "2i", 0.2847, 0.7678, 0.6787], ["Br", "2i", 0.2952, 0.2288, 0.5519], ["Br", "2i", 0.5082, 0.7538, 0.0548]], "relaxed_in": "r²SCAN+U+rVV10 (U = 2.7 eV on Mo)", "starting_structure": "a calculated one from the Alexandria database"}, "ground_state": {"method": "r²SCAN+U+rVV10", "program": "dft", "energy_above_hull_meV_per_atom": 45, "magnetic_order": "antiferromagnetic"}, "notes_on_the_results": {"notes": ["Every transition is moved up by 0.64 eV, which makes the least direct gap 1.33 eV, as in HSE06. The band gap in HSE06 is 1.30 eV, and without phonons nothing is absorbed between the two.", "The transition across r²SCAN+U+rVV10's least direct gap is weak: its Kane energy 2|p|²/m is 0.01 eV, as a mean over polarisations. No transition at that point up to 3.0 eV higher has a mean Kane energy of 1 eV.", "Some polarisation reaches 1 per μm at 1.33 eV, and at 1.67 eV all of them do, a spread of 0.35 eV. The first polarisation lies at 23° from b and the last at 14° from a, 82° apart.", "Up to 8 eV, the mean ε₂, smoothed by 0.1 eV, has 5 peaks, of which the lowest in energy and the most prominent are 2.5 at 1.7 eV, 1.8 at 2.4 eV, 2.7 at 5.0 eV and 3.3 at 7.1 eV.", "Light of 589 nm lies above the direct gap, so the index there is the real part of a complex one, which we haven't tested and which can change fast with the wavelength. The mean index doesn't rise from 656 nm to 486, where it is 1.97 and 1.96, so it has no Abbe number.", "Sunlight (AM1.5G) offers 35.8 mA/cm² above the band gap of 1.30 eV, of which a film 500 nm thick on a mirror, with no reflection at its front, absorbs 33.3. With only the radiative loss of a perfect absorber with that gap, a film's efficiency would be 30.8%.", "The remaining notes are on the crystal's structure and ground state.", "The crystal's relaxation moved far from the starting structure.", "The gap in r²SCAN+U+rVV10 may be too narrow, but a U on Mo or W can also open a gap in a crystal that is really a metal."]}, "run_times": {"this_property": ["HSE06 single point with band energies (24 atoms, 12 k-points, bands at 8 k-points, spin-polarised): 70 s on 32 vCPUs (Intel Xeon).", "r²SCAN+U+rVV10 single point with independent-particle optics (24 atoms, 72 k-points, 253 bands, k·p interpolation between the k-points, spin-polarised): 2.0 min on 16 vCPUs (AMD EPYC).", "r²SCAN+U+rVV10 single point with independent-particle optics (24 atoms, 72 k-points, 1 k-point for the optics, 48 empty bands, spin-polarised): 2.9 min on 16 vCPUs (Intel Xeon).", "Together these used 1.9 vCPU-hours."]}}